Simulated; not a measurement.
{"formula": "TlPF6", "space_group": "R-3m", "property": "Bader charges", "method": {"name": "r²SCAN, with Bader's analysis of the density", "program": "our DFT code", "known_error": "In our tests on over 100 crystals, our DFT code's and VASP's mean charges of an element differed by 0.01 e in the median, and by about 0.3 e at most, in perchlorates, where our DFT code's match a calculation with all the electrons."}, "notes": ["A Bader charge is not an oxidation state: in a salt it's usually smaller, and in an alloy it also counts how the atoms share the space.", "Our own script averages the atoms' charges, and gives any maximum of the density on a bond between two like atoms of a non-metal or metalloid to those atoms.", "The values leave out spin–orbit coupling.", "The remaining notes are on the crystal's structure and ground state.", "Without spin–orbit coupling, the gap in r²SCAN of a halide of Tl or Pb is typically about 10% too narrow.", "With spin–orbit coupling a gap in r²SCAN is usually too narrow, so it needn't be nearer the real one than the gap without."], "values": {"mean_charges_e": {"Tl": 0.95, "P": 3.99, "F": -0.82}, "mean_basin_volumes_Å3": {"Tl": 30.1, "P": 2.1, "F": 14.4}}, "structure": {"cell": {"a": 5.356, "c": 14.43}, "sites": [["Tl", "3a", 0, 0, 0], ["P", "3b", 0, 0, 0.5], ["F", "18h", 0.1425, 0.8575, 0.4353]], "relaxed_in": "r²SCAN", "starting_structure": "a calculated one from the Materials Project"}, "ground_state": {"method": "r²SCAN", "program": "our DFT code", "energy_above_hull_meV_per_atom": 0, "magnetic_order": "none"}, "run_times": {"this_property": ["Our DFT code, r²SCAN single point with Bader charges (8 atoms, 7×7×7 k-mesh): 12 s on 4 vCPUs (Intel Xeon)."]}}